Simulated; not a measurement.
{"formula": "InAl3P4", "space_group": "P-43m", "property": "second-order optical susceptibility", "method": {"name": "r²SCAN perturbation theory to third order, for the electrons at low frequency with the ions held", "program": "The DFT code, with our own scripts for the figures over directions", "known_error": "In our tests on 17 crystals with gaps over 1.5 eV in r²SCAN, a main entry was typically 15% from the one measured with infrared light and at worst 3 times it, in NaNO₂, and small entries were far rougher."}, "notes": ["The response has local fields but no excitons, and keeps r²SCAN's own gap, which is about 2.1 eV on its k-mesh, though a mesh can miss the band edges.", "d is half of χ⁽²⁾, in Voigt's notation with x, y and z along a, b and c. Symmetry, and Kleinman's at low frequency, gives the entries that aren't listed, and all change sign in the inverted crystal.", "A powder's d is Kurtz and Perry's root mean square over orientations, which ignores phase matching. The largest d is a size, without its sign.", "A direction in square brackets is a lattice vector's.", "The remaining notes are on the crystal's structure and ground state.", "The gap in r²SCAN is typically 20 to 30% too narrow, by our tests."], "values": {"powder_d_pm_per_V": 20.8, "largest_d_with_pump_and_harmonic_polarised_alike_pm_per_V": 28.4, "light_polarised_for_that_d": "along [111]", "d_pm_per_V": {"d14": 24.6}, "refractive_index": 2.801, "miller_ratio_pm_per_V": 0.065}, "structure": {"cell": {"a": 5.58}, "sites": [["In", "1a", 0, 0, 0], ["Al", "3c", 0, 0.5, 0.5], ["P", "4e", 0.261, 0.261, 0.261]], "relaxed_in": "r²SCAN", "starting_structure": "an ordered model of a disordered alloy, made by putting other elements into a structure from the Materials Project or the Crystallography Open Database and relaxing it with the learned potential PET-OMat"}, "ground_state": {"method": "r²SCAN", "program": "dft", "energy_above_hull_meV_per_atom": 12, "magnetic_order": "none"}, "notes_on_the_results": {"notes": ["Miller's ratio is the powder's d over the cube of the mean linear susceptibility. The run bounds its own numerical error at 0.11 pm/V in an entry of d."]}, "run_times": {"this_property": ["r²SCAN DFPT Raman tensors and χ⁽²⁾ with their ground state (8 atoms, 4×4×4 k-mesh, 7×7×7 k-mesh for the density and further k-points of its own for the field's response): 33 s on 16 vCPUs (AMD EPYC)."]}}